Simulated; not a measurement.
{"formula": "Zr2RhB6", "space_group": "Pbam", "property": "plasma frequency and Fermi velocity", "method": {"name": "r²SCAN", "program": "The DFT code and BoltzTraP2 26.3.1", "known_error": "In our tests on 28 metals, its plasma frequencies missed the measured ones by 13% in the median and were mostly too high, most of all in the magnets Fe and FeSn, at 1.7 and 2.6 times the measured."}, "notes": ["BoltzTraP2 interpolated the bands from 5049 irreducible k-points. The sums over the Fermi surface are at 300 K, without spin–orbit coupling. The plasma frequency is Drude's, unscreened. All electrons are taken to have one mean free path λ, which isn't calculated. Correlations that make electrons heavier are left out."], "structure": {"cell": {"a": 9.018, "b": 11.285, "c": 3.456}, "sites": [["Zr", "4g", 0.0544, 0.1286, 0], ["Zr", "4g", 0.1768, 0.4117, 0], ["Rh", "4g", 0.1425, 0.6782, 0], ["B", "4h", 0.0211, 0.2889, 0.5], ["B", "4h", 0.0517, 0.5631, 0.5], ["B", "4h", 0.1052, 0.9715, 0.5], ["B", "4h", 0.1337, 0.8184, 0.5], ["B", "4h", 0.2014, 0.2396, 0.5], ["B", "4h", 0.2487, 0.0774, 0.5]], "relaxed_in": "r²SCAN", "starting_structure": "a calculated one from the Open Quantum Materials Database"}, "values": {"plasma_frequency_eV": 2.37, "rms_fermi_velocity_1e5_m_per_s": 3.37, "resistivity_times_mean_free_path_1e-16_ohm_m2": 32.5, "lowest_plasma_frequency_eV": 2.07, "highest_plasma_frequency_eV": 2.6, "resistivity_times_mean_free_path_along_best_axis_1e-16_ohm_m2": 27.0, "resistivity_times_mean_free_path_along_worst_axis_1e-16_ohm_m2": 38.1}, "ground_state": {"method": "r²SCAN", "program": "dft", "energy_above_hull_meV_per_atom": 40, "magnetic_order": "none"}, "notes_on_the_results": {"notes": ["The plasma frequency is 2.60 eV along c, 2.41 along b and 2.07 along a, with a root mean square of 2.37. On their own k-mesh, these sums have 0.19 states per eV and atom at the Fermi level.", "The resistivity times λ is 27.0 × 10⁻¹⁶ Ω m² along c, 34.5 along b and 38.1 along a, with a harmonic mean of 32.5."]}, "run_times": {"this_property": ["r²SCAN single point with band energies, 17 runs (36 atoms, 144 k-points): from 24 s (bands at 50 k-points) to 2.5 min (bands at 320 k-points) on 16 vCPUs, summing to 27 min.", "BoltzTraP2, band interpolation and Boltzmann transport, 5 runs (36 atoms): from 3 s (8 bands, 50 irreducible k-points) to 27 s (10 bands, 1,872 irreducible k-points) on 4 vCPUs (AMD EPYC), summing to 42 s.", "BoltzTraP2, band interpolation and Boltzmann transport (36 atoms, 10 bands, 5,049 irreducible k-points): 2.4 min on 32 vCPUs (AMD EPYC).", "Together these used 8.5 vCPU-hours."]}}